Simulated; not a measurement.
{"formula": "C19H13CoNO5", "space_group": "C2/c", "property": "band gap", "method": {"name": "HSE06, without phonons or spin–orbit coupling", "program": "dft", "known_error": "In our tests on 44 magnetic insulators of 3d metals, HSE06 missed the measured gap, mostly an edge of absorption, by 0.7 eV on average, and was usually too wide."}, "notes": ["HSE06's band edges were sought on its k-mesh, at points where the ground state's bands lie at or near their edges, and where its own levels pointed to a narrower gap. So a place that symmetry doesn't fix is usually taken from those bands, and is only rough.", "Excitations within a partly filled d shell can absorb light far below this gap.", "Coordinates of k are in the reciprocal axes of the conventional cell.", "The remaining notes are on the crystal's structure and ground state.", "r²SCAN+rVV10 can choose the wrong magnetic order, or give one to a crystal that really has none."], "structure": {"cell": {"a": 12.886, "b": 17.83, "c": 7.105, "beta": 116.73}, "sites": [["N", "4e", 0, 0.132, 0.25], ["H", "4e", 0, 0.5882, 0.25], ["H", "8f", 0.0744, 0.2316, 0.6623], ["H", "8f", 0.1735, 0.1334, 0.3293], ["H", "8f", 0.1771, 0.3822, 0.2934], ["H", "8f", 0.1777, 0.4826, 0.7997], ["H", "8f", 0.182, 0.2729, 0.326], ["H", "8f", 0.1628, 0.3581, 0.762], ["Co", "4a", 0, 0, 0], ["C", "4e", 0, 0.2877, 0.25], ["C", "4e", 0, 0.3701, 0.25], ["C", "4e", 0, 0.5274, 0.25], ["C", "8f", 0.0995, 0.169, 0.296], ["C", "8f", 0.0991, 0.4106, 0.2767], ["C", "8f", 0.1005, 0.246, 0.2929], ["C", "8f", 0.0992, 0.4883, 0.2777], ["C", "8f", 0.143, 0.103, 0.8778], ["C", "8f", 0.1518, 0.24, 0.8096], ["C", "8f", 0.2007, 0.1784, 0.9415], ["C", "8f", 0.2006, 0.3109, 0.867], ["O", "4e", 0, 0.0572, 0.25], ["O", "8f", 0.0997, 0.0874, 0.6846], ["O", "8f", 0.1409, 0.0626, 0.0218]], "relaxed_in": "r²SCAN+rVV10", "starting_structure": "a measured one from the Crystallography Open Database"}, "values": {"band_gap_eV": 2.85, "gap_type": "indirect", "valence_top_at": "Γ", "conduction_bottom_at": "near k = (0.31, 0.69, −0.35)", "least_direct_gap_eV": 2.94, "least_direct_gap_at": "near k = (0.31, 0.69, −0.35)"}, "ground_state": {"method": "r²SCAN+rVV10", "program": "dft", "energy_above_hull_meV_per_atom": 227, "band_gap_eV": 1.22, "magnetic_order": "antiferromagnetic"}, "run_times": {"this_property": ["HSE06 single point with band energies (78 atoms, 12 k-points, bands at 4 k-points, spin-polarised): 2.6 min on 32 vCPUs (AMD EPYC)."]}}